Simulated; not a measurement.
{"material": "amorphous Mg₀.₇Ta₀.₃O₁.₄₅ on GaN", "family": "amorphous insulators on GaN and silicon carbide", "design": {"channel": "GaN", "host": "Mg", "guest": "Ta", "share": 0.3, "nitrogen": 0}, "what": "one cell of amorphous Mg₀.₇Ta₀.₃O₁.₄₅", "formula": "Mg33Ta14O68", "method": "Quenched from the melt with the learned potential PET-MAD, which also gave the vibrations, and relaxed with its cell in r²SCAN (our DFT code). The gap with vibrations is from one snapshot, so its difference from the gap at rest is noisy. A gap is at Γ. It passes over one filled level for every 20 anions, and up to as many empty ones that are spread over fewer than ten atoms. The optical permittivity is from r²SCAN in VASP.", "check_against_measurements": {"summary": "Barriers for holes were compared with 18 photoemission values from three groups, mostly of simple oxides on GaN. A change of insulator within one group's values was 0.63 eV off, against 1.03 eV for predicting no change, but among the metal oxides alone it was hardly better than predicting no change. Barriers for electrons failed the same check (1.6 eV off, no better than no change), and oxynitrides, the interface's own dipole and the other properties are unchecked.", "properties": {"barrier for holes": {"bar": "missed, with an error in a change of 0.63 eV, where 0.5 was allowed and predicting no change gives 1.03", "least_change_taken_as_resolved": "0.65 eV"}}, "failed": {"barrier for electrons": "an error in a change of 1.63 eV, against a bar of 0.50 and 1.60 for predicting no change"}}, "known_limit": "Against 12 measured cases on GaN and SiC, ten of this method's conduction edges were within about 0.8 eV, as often high as low. MgO's was about 3 eV too low, and that of an oxide of Al and Ti 1.5 eV too high. So a change in the barrier for electrons between insulators was no better than predicting none.", "caveats": ["By our own rule, a cell is partly crystallised if its cations' strongest Bragg peak is over half a perfect crystal's. Glassy ones have 0.15 to 0.4 of it, and some lie between.", "The hybrid's gaps of these glasses can miss those of real films by about 2 eV either way. Silica's is 9.9 eV against a measured 8.9 (Afanas'ev and Stesmans, 2000), and MgO's barriers on GaN are 2.3 eV for holes and 0.1 for electrons, against a measured 1.2 and 2.8 (Supardan and colleagues, 2019)."], "quench_ps": 13.8, "partly_crystallised": false, "density_g_cm3": 5.215, "optical_permittivity_zz": 3.335, "gap_ev": {"r2scan": 4.331, "hse06": 5.112, "dielectric_dependent_pbe0": 6.339, "dielectric_dependent_pbe0_with_vibrations": 6.143}, "cations": {"Mg": {"anions_around": 4.879, "median_bond_angstrom": 2.038}, "Ta": {"anions_around": 5.714, "median_bond_angstrom": 1.967}}, "largest_force_left_ev_angstrom": 0.072, "structure_from_learned_potential": {"lattice_angstrom": [[11.247, 0.0, 0.0], [0.0, 11.247, 0.0], [0.0, 0.0, 11.247]], "sites_fractional": [["Mg", 0.5824, 0.0973, 0.4629], ["O", 0.1653, 0.158, 0.0896], ["O", 0.6482, 0.7423, 0.9316], ["O", 0.7223, 0.9107, 0.0896], ["O", 0.7153, 0.8192, 0.6343], ["O", 0.3186, 0.4212, 0.0135], ["Mg", 0.524, 0.6216, 0.1612], ["Mg", 0.0118, 0.896, 0.31], ["O", 0.9356, 0.1818, 0.6886], ["Ta", 0.5173, 0.3882, 0.6368], ["O", 0.258, 0.001, 0.238], ["O", 0.476, 0.2461, 0.5558], ["Ta", 0.3308, 0.0988, 0.0926], ["Ta", 0.499, 0.8494, 0.3521], ["Ta", 0.3151, 0.6014, 0.9767], ["O", 0.8395, 0.2166, 0.4941], ["O", 0.497, 0.8514, 0.7148], ["Ta", 0.8965, 0.1753, 0.1753], ["O", 0.8461, 0.8105, 0.332], ["O", 0.2512, 0.8132, 0.7267], ["Mg", 0.5362, 0.4232, 0.3619], ["Mg", 0.9581, 0.0183, 0.755], ["O", 0.0442, 0.0619, 0.421], ["O", 0.5099, 0.5054, 0.5173], ["Mg", 0.1176, 0.5906, 0.7971], ["Mg", 0.7431, 0.9477, 0.2612], ["O", 0.9853, 0.0221, 0.1875], ["O", 0.8856, 0.1402, 0.0041], ["O", 0.7583, 0.1216, 0.237], ["O", 0.425, 0.2035, 0.1731], ["O", 0.6029, 0.2585, 0.3673], ["O", 0.959, 0.9111, 0.6087], ["Ta", 0.0034, 0.1959, 0.5148], ["O", 0.603, 0.7467, 0.4246], ["Mg", 0.0626, 0.0188, 0.0236], ["Mg", 0.2298, 0.8743, 0.8887], ["O", 0.3937, 0.9508, 0.0527], ["O", 0.8205, 0.6632, 0.5106], ["O", 0.1923, 0.6579, 0.552], ["Mg", 0.1331, 0.1265, 0.2732], ["Mg", 0.4855, 0.3842, 0.0656], ["O", 0.7207, 0.2167, 0.8411], ["Mg", 0.3914, 0.7053, 0.7518], ["O", 0.0033, 0.2448, 0.2836], ["O", 0.2081, 0.9344, 0.5478], ["O", 0.5867, 0.0074, 0.8935], ["Mg", 0.9728, 0.4963, 0.0543], ["Mg", 0.2774, 0.4797, 0.1996], ["O", 0.4412, 0.9638, 0.4762], ["O", 0.3646, 0.7533, 0.9244], ["Mg", 0.0467, 0.415, 0.3069], ["Mg", 0.7618, 0.2028, 0.6685], ["Mg", 0.2171, 0.1398, 0.8109], ["Ta", 0.6343, 0.5927, 0.8616], ["O", 0.6788, 0.3561, 0.6207], ["Mg", 0.3142, 0.3867, 0.8217], ["O", 0.8005, 0.9629, 0.8074], ["O", 0.152, 0.8696, 0.0383], ["Mg", 0.0193, 0.3255, 0.7694], ["Mg", 0.5357, 0.1867, 0.8863], ["Mg", 0.5499, 0.8767, 0.0259], ["O", 0.4577, 0.4691, 0.2204], ["Mg", 0.9044, 0.5979, 0.6661], ["O", 0.6992, 0.649, 0.1945], ["O", 0.1111, 0.4255, 0.1455], ["O", 0.9266, 0.3815, 0.9124], ["O", 0.9158, 0.6588, 0.0511], ["O", 0.4834, 0.342, 0.8], ["O", 0.5746, 0.99, 0.2985], ["O", 0.1121, 0.7609, 0.2418], ["O", 0.1418, 0.1965, 0.6324], ["O", 0.4897, 0.7913, 0.1926], ["O", 0.2667, 0.1724, 0.417], ["O", 0.7548, 0.9785, 0.4541], ["O", 0.7049, 0.4921, 0.3816], ["O", 0.6337, 0.0738, 0.6425], ["Mg", 0.7539, 0.0274, 0.9622], ["O", 0.3267, 0.7857, 0.3645], ["Ta", 0.8304, 0.849, 0.5136], ["Ta", 0.3013, 0.2153, 0.5725], ["Ta", 0.7946, 0.6237, 0.3312], ["O", 0.3051, 0.3805, 0.6233], ["O", 0.1073, 0.0106, 0.8488], ["Ta", 0.1866, 0.6923, 0.3755], ["Ta", 0.7789, 0.3151, 0.9641], ["O", 0.7529, 0.5945, 0.745], ["O", 0.0359, 0.4815, 0.6877], ["O", 0.3427, 0.1004, 0.6884], ["O", 0.1677, 0.3004, 0.852], ["O", 0.1966, 0.5263, 0.3568], ["O", 0.3574, 0.1586, 0.9355], ["O", 0.3024, 0.6475, 0.1408], ["O", 0.703, 0.4643, 0.9477], ["Mg", 0.3629, 0.9347, 0.6372], ["Mg", 0.0677, 0.7259, 0.0721], ["O", 0.8431, 0.3343, 0.1272], ["O", 0.1403, 0.604, 0.9677], ["Ta", 0.6404, 0.9428, 0.741], ["O", 0.2925, 0.5601, 0.8025], ["Mg", 0.7348, 0.3359, 0.4461], ["O", 0.5256, 0.5865, 0.7293], ["Mg", 0.1701, 0.322, 0.0217], ["Mg", 0.281, 0.995, 0.4074], ["Mg", 0.2889, 0.837, 0.1532], ["Mg", 0.774, 0.7453, 0.0637], ["O", 0.0607, 0.3502, 0.4745], ["O", 0.4967, 0.5608, 0.9892], ["O", 0.0502, 0.7823, 0.4493], ["O", 0.9311, 0.5468, 0.2964], ["Mg", 0.5951, 0.1844, 0.2119], ["Ta", 0.1157, 0.8086, 0.6142], ["O", 0.0221, 0.7196, 0.7266], ["Mg", 0.6387, 0.6461, 0.5815], ["Mg", 0.16, 0.4726, 0.5595], ["O", 0.6156, 0.2594, 0.0435]]}, "structure_after_r2scan": {"lattice_angstrom": [[11.201, -0.061, -0.201], [-0.061, 10.833, -0.036], [-0.201, -0.036, 11.611]], "sites_fractional": [["Mg", 0.597, 0.0872, 0.459], ["O", 0.162, 0.1693, 0.0906], ["O", 0.6571, 0.7425, 0.9186], ["O", 0.7185, 0.9109, 0.0818], ["O", 0.7318, 0.8205, 0.6253], ["O", 0.3094, 0.4296, 0.0061], ["Mg", 0.5414, 0.6115, 0.1569], ["Mg", 0.0049, 0.9019, 0.314], ["O", 0.9324, 0.1826, 0.6928], ["Ta", 0.515, 0.3929, 0.6416], ["O", 0.2723, 0.0134, 0.2398], ["O", 0.4665, 0.2507, 0.5541], ["Ta", 0.3275, 0.1004, 0.0884], ["Ta", 0.5105, 0.8415, 0.3439], ["Ta", 0.3202, 0.6102, 0.9682], ["O", 0.8387, 0.2206, 0.5002], ["O", 0.5053, 0.8274, 0.692], ["Ta", 0.8981, 0.1807, 0.1798], ["O", 0.8427, 0.8108, 0.3275], ["O", 0.2462, 0.8323, 0.7252], ["Mg", 0.5221, 0.4223, 0.3665], ["Mg", 0.9517, 0.0177, 0.7619], ["O", 0.0353, 0.0594, 0.4183], ["O", 0.5092, 0.5133, 0.5217], ["Mg", 0.0975, 0.589, 0.8079], ["Mg", 0.7437, 0.946, 0.2473], ["O", 0.9865, 0.0231, 0.187], ["O", 0.8783, 0.1411, 0.0129], ["O", 0.7629, 0.1281, 0.2451], ["O", 0.4243, 0.2178, 0.1605], ["O", 0.5937, 0.2519, 0.3703], ["O", 0.9675, 0.9279, 0.6134], ["Ta", 0.0017, 0.1888, 0.5226], ["O", 0.6205, 0.7379, 0.4123], ["Mg", 0.0612, 0.026, 0.0273], ["Mg", 0.2043, 0.8547, 0.8937], ["O", 0.4185, 0.9606, 0.0727], ["O", 0.8236, 0.656, 0.5049], ["O", 0.1751, 0.6518, 0.563], ["Mg", 0.139, 0.1304, 0.2752], ["Mg", 0.4725, 0.3741, 0.0727], ["O", 0.7242, 0.2132, 0.8413], ["Mg", 0.3826, 0.7025, 0.7468], ["O", 0.0119, 0.2546, 0.2804], ["O", 0.2287, 0.8791, 0.5081], ["O", 0.5814, 0.9981, 0.8768], ["Mg", 0.945, 0.5015, 0.1113], ["Mg", 0.2743, 0.5035, 0.2026], ["O", 0.4579, 0.9582, 0.4699], ["O", 0.3923, 0.7598, 0.9154], ["Mg", 0.063, 0.424, 0.3192], ["Mg", 0.7598, 0.2055, 0.6719], ["Mg", 0.215, 0.1271, 0.8078], ["Ta", 0.6274, 0.5876, 0.8555], ["O", 0.6752, 0.3572, 0.6214], ["Mg", 0.313, 0.381, 0.8242], ["O", 0.8, 0.9537, 0.812], ["O", 0.1759, 0.8945, 0.0531], ["Mg", 0.0081, 0.3206, 0.7829], ["Mg", 0.5299, 0.1786, 0.8839], ["Mg", 0.5425, 0.8662, 0.0024], ["O", 0.4518, 0.4737, 0.221], ["Mg", 0.8871, 0.5928, 0.6625], ["O", 0.7128, 0.6426, 0.1839], ["O", 0.1108, 0.4447, 0.1505], ["O", 0.938, 0.3733, 0.9302], ["O", 0.935, 0.6715, 0.0641], ["O", 0.4818, 0.33, 0.7953], ["O", 0.5808, 0.9905, 0.2929], ["O", 0.118, 0.7773, 0.262], ["O", 0.1395, 0.166, 0.6333], ["O", 0.4987, 0.7802, 0.1907], ["O", 0.2611, 0.1689, 0.4231], ["O", 0.7623, 0.9811, 0.4542], ["O", 0.694, 0.4898, 0.3739], ["O", 0.6388, 0.0671, 0.6396], ["Mg", 0.7475, 0.0258, 0.9568], ["O", 0.3439, 0.7752, 0.3496], ["Ta", 0.8439, 0.8491, 0.5073], ["Ta", 0.2968, 0.2127, 0.5755], ["Ta", 0.7917, 0.6212, 0.3293], ["O", 0.2951, 0.3791, 0.6353], ["O", 0.0963, 0.0032, 0.8567], ["Ta", 0.1909, 0.7161, 0.3976], ["Ta", 0.7821, 0.3114, 0.9662], ["O", 0.7301, 0.5949, 0.7286], ["O", 0.017, 0.475, 0.6978], ["O", 0.3446, 0.0896, 0.6814], ["O", 0.1639, 0.2946, 0.8507], ["O", 0.2021, 0.5475, 0.3582], ["O", 0.3523, 0.1484, 0.9316], ["O", 0.286, 0.6613, 0.1216], ["O", 0.7187, 0.4715, 0.9377], ["Mg", 0.373, 0.9241, 0.6207], ["Mg", 0.0951, 0.7314, 0.0899], ["O", 0.84, 0.3439, 0.1304], ["O", 0.1556, 0.6783, 0.9397], ["Ta", 0.6456, 0.9315, 0.7338], ["O", 0.2764, 0.5595, 0.8055], ["Mg", 0.7264, 0.3353, 0.4491], ["O", 0.5021, 0.5652, 0.7401], ["Mg", 0.1467, 0.3359, 0.017], ["Mg", 0.3008, 0.9938, 0.3998], ["Mg", 0.3089, 0.8436, 0.1617], ["Mg", 0.7829, 0.7454, 0.0564], ["O", 0.0693, 0.3447, 0.4834], ["O", 0.5028, 0.5566, 0.9916], ["O", 0.0272, 0.7855, 0.4615], ["O", 0.9266, 0.5374, 0.2935], ["Mg", 0.5911, 0.1752, 0.216], ["Ta", 0.1068, 0.8104, 0.6218], ["O", 0.0115, 0.7184, 0.7204], ["Mg", 0.6392, 0.6537, 0.573], ["Mg", 0.1474, 0.4713, 0.5859], ["O", 0.6193, 0.2567, 0.0389]]}, "run_times": ["r²SCAN and HSE06 on the channel's crystal in our DFT code (4 atoms): 11 s on 16 vCPUs (Intel Xeon).", "melt, quench and vibrations of the glass with PET-MAD, 6 runs (115 atoms): 2,219 to 2,625 s each on 4 vCPUs (AMD EPYC).", "r²SCAN relaxation of the glass in our DFT code, 6 runs (115 atoms): 159 to 523 s each on 16 vCPUs (AMD EPYC).", "levels of the glass in our DFT code, once with HSE06 and twice with dielectric-dependent PBE0, 6 runs (115 atoms): 299 to 588 s each on 16 vCPUs (AMD EPYC).", "melt and quench of the insulator on the channel with PET-MAD, 10 runs (292 atoms): 970 to 1,974 s each on 16 vCPUs (AMD EPYC, Intel Xeon).", "r²SCAN relaxation of the stack in our DFT code, 10 runs (382 atoms): 326 to 544 s each on 16 vCPUs (AMD EPYC)."]}